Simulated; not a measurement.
{"formula": "CuMg14CoO16", "space_group": "Pmmm", "property": "refractive index and optical absorption", "method": {"name": "r²SCAN+U by independent particles, moved to HSE06's gap, without excitons, local fields, phonons or spin–orbit coupling", "program": "dft", "known_error": "We have no test on magnets, and in our tests on 54 other crystals with direct gaps over 1.2 eV, it missed the refractive index measured below the gap by 3% on average."}, "notes": ["HSE06 can hold up moments and open a false gap in a compound that is really a metal, as many with one d electron or a mixed valence are.", "The onsets share the error of HSE06's gap. In our tests on 44 magnetic insulators of 3d metals, HSE06 missed the measured gap, mostly an edge of absorption, by 0.7 eV on average, and was usually too wide.", "The remaining notes are on the crystal's structure and ground state.", "r²SCAN binds monovalent Cu in oxides too weakly against divalent Cu and the metal, by about 0.1 eV for each Cu atom in our test against measurement. So it makes Cu₂O unstable against CuO and Cu, though the real one is stable.", "r²SCAN+U can choose the wrong magnetic order, or give one to a crystal that really has none."], "caution": "Some of these results are doubtful; see the notes after them.", "values": {"refractive_index_at_long_wavelengths": 1.77, "electronic_permittivity": 3.12, "refractive_index_at_589_nm": 1.82, "refractive_index_at_589_nm_by_polarisation": {"along a": 1.93, "along b": 1.7, "along c": 1.82}, "birefringence_at_long_wavelengths": 0.144, "birefringence_at_589_nm": 0.224, "abbe_number": 13, "onset_of_direct_absorption_at_1_per_μm_eV": 3.06, "onset_above_band_gap_eV": 0.06, "onset_of_direct_absorption_at_10_per_μm_eV": 3.06, "direct_absorption_at_589_nm_per_μm": 0, "efficiency_of_an_ideal_solar_cell_0.5_μm_thick_by_direct_absorption_percent": 3.1}, "structure": {"cell": {"a": 4.201, "b": 8.484, "c": 8.366}, "sites": [["Cu", "1a", 0, 0, 0], ["Mg", "1e", 0, 0.5, 0], ["Mg", "1g", 0, 0.5, 0.5], ["Mg", "2o", 0.5, 0.2507, 0], ["Mg", "2p", 0.5, 0.2497, 0.5], ["Mg", "2s", 0.5, 0, 0.2476], ["Mg", "2t", 0.5, 0.5, 0.2497], ["Mg", "4u", 0, 0.2506, 0.2475], ["Co", "1c", 0, 0, 0.5], ["O", "1b", 0.5, 0, 0], ["O", "1d", 0.5, 0, 0.5], ["O", "1f", 0.5, 0.5, 0], ["O", "1h", 0.5, 0.5, 0.5], ["O", "2m", 0, 0.2606, 0], ["O", "2n", 0, 0.2494, 0.5], ["O", "2q", 0, 0, 0.2428], ["O", "2r", 0, 0.5, 0.2525], ["O", "4v", 0.5, 0.2486, 0.2504]], "relaxed_in": "r²SCAN+U (U = 2.3 eV on Co)", "starting_structure": "a calculated one from the Materials Project"}, "ground_state": {"method": "r²SCAN+U", "program": "dft", "energy_above_hull_meV_per_atom": 14, "magnetic_order": "antiferromagnetic"}, "notes_on_the_results": {"notes": ["Every transition is moved up by 2.38 eV, which makes the least direct gap 3.06 eV, as in HSE06. The band gap in HSE06 is 3.00 eV, and without phonons nothing is absorbed between the two. The calculated cell, of 64 atoms, is nearly 32 copies of a smaller one, whose bands it folds together, so the least direct gap here may be an indirect gap of that smaller cell.", "The transition across r²SCAN+U's least direct gap is weak: its Kane energy 2|p|²/m is 0.04 eV, as a mean over polarisations (0.13 along a, 0.00 along b and 0.00 along c). No transition at that point up to 3.0 eV higher has a mean Kane energy of 1 eV. But absorption is strong just above that gap, so the transition across the least direct gap doesn't describe the edge.", "Some polarisation reaches 1 per μm at 3.06 eV, and at 4.95 eV all of them do, a spread of 1.89 eV. By axis, it is first reached at 3.06 eV along a, 4.95 eV along b and 3.06 eV along c. In between, the strongest absorption falls back to 0.00 per μm, at 3.40 eV.", "Up to 10 eV, the mean ε₂, smoothed by 0.1 eV, has peaks of 1.4 at 3.1 eV, 0.91 at 3.7 eV and 1.7 at 4.4 eV.", "Sunlight (AM1.5G) offers 1.9 mA/cm² above the band gap of 3.00 eV, of which a film 500 nm thick on a mirror, with no reflection at its front, absorbs 1.3 by direct transitions. With only the radiative loss of a perfect absorber with that gap, a film's efficiency would be 3.1%. That is as uncertain as the absorption near the edge.", "The shift exceeds the gap that it corrects, so the strength of the absorption near the edge is uncertain. Where that absorption is strong, the index is uncertain too, even at long wavelengths. In a magnet one shift for all transitions is crude, and those within an ion's own shell, which colour many such crystals, are missing. Its magnetic order, with its orbitals, has less symmetry than the given structure, and so adds to any difference between polarisations. Domains, or warmth, would average that part out.", "The order of its spins splits polarisations that the given structure makes alike, so the spread of the onsets is unsure, and the birefringence may owe something to that order.", "The remaining notes are on the crystal's structure and ground state.", "The crystal has moments on Cu, which has no U, and in our tests on such compounds the gap in r²SCAN+U was typically a third of HSE06's."]}, "run_times": {"this_property": ["HSE06 single point with band energies (64 atoms, 12 k-points, bands at 7 k-points, spin-polarised): 2.4 min on 32 vCPUs (AMD EPYC).", "r²SCAN+U single point with independent-particle optics (64 atoms, 250 k-points, 431 bands, k·p interpolation between the k-points, spin-polarised): 6.4 min on 32 vCPUs (AMD EPYC).", "r²SCAN+U single point with independent-particle optics (64 atoms, 250 k-points, 1 k-point for the optics, 86 empty bands, spin-polarised): 9.8 min on 32 vCPUs (AMD EPYC).", "Together these used 10 vCPU-hours."]}}